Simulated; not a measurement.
{"formula": "RuPdAl2", "space_group": "Fm-3m", "property": "plasma frequency and Fermi velocity", "method": {"name": "r²SCAN", "program": "The DFT code and BoltzTraP2 26.3.1", "known_error": "In our tests on 28 metals, its plasma frequencies missed the measured ones by 13% in the median and were mostly too high, most of all in the magnets Fe and FeSn, at 1.7 and 2.6 times the measured."}, "notes": ["BoltzTraP2 interpolated the bands from 145 irreducible k-points. The sums over the Fermi surface are at 300 K, without spin–orbit coupling. The plasma frequency is Drude's, unscreened. All electrons are taken to have one mean free path λ, which isn't calculated. Correlations that make electrons heavier are left out."], "structure": {"cell": {"a": 6.005}, "sites": [["Ru", "4a", 0, 0, 0], ["Pd", "4b", 0.5, 0.5, 0.5], ["Al", "8c", 0.25, 0.25, 0.25]], "relaxed_in": "r²SCAN", "starting_structure": "a calculated one from the Alexandria database"}, "values": {"plasma_frequency_eV": 4.99, "rms_fermi_velocity_1e5_m_per_s": 5.96, "resistivity_times_mean_free_path_1e-16_ohm_m2": 14.6}, "ground_state": {"method": "r²SCAN", "program": "dft", "energy_above_hull_meV_per_atom": 56, "magnetic_order": "none"}, "notes_on_the_results": {"notes": ["On their own k-mesh, these sums have 0.36 states per eV and atom at the Fermi level.", "The remaining notes are on the crystal's structure and ground state.", "The crystal lies 56 meV per atom above another structure of this formula, one from Alexandria in space group P4/mmm."]}, "run_times": {"this_property": ["r²SCAN single point with band energies, 3 runs (4 atoms, 9×9×9 k-mesh): from 4 s (bands at 56 k-points) to 6 s (bands at 320 k-points) on 4 vCPUs (AMD EPYC), summing to 15 s.", "BoltzTraP2, band interpolation and Boltzmann transport, 2 runs (4 atoms, 5 bands): 11 s (56 irreducible k-points) and 11 s (145 irreducible k-points) on 4 vCPUs (Intel Xeon).", "Together these used 2.5 vCPU-minutes."]}}